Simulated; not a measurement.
{"formula": "Sc7Cu2Se2", "space_group": "Imm2", "property": "electric field gradients and quadrupole couplings", "method": {"name": "r²SCAN", "program": "dft", "known_error": "In our tests on 74 crystals, none a known magnet or with a U, 83 quadrupole couplings lay typically 10% from the measured ones, but small ones can be far off, and in four salts with nearly degenerate d orbitals Fe's Mössbauer splittings were mostly 1.6 to 3 times too large."}, "notes": ["The gradients are for atoms at rest. Vzz is the tensor's principal value of largest size. A coupling is the size of eQVzz/h, for the isotope's tabulated quadrupole moment Q (Stone, IAEA, INDC(NDS)-0833, 2021). A site's number counts its element's sites in the structure's order.", "The gradients are those of the magnetic state, whose order, uneven filling of the orbitals or slight distortion can give a site a gradient or an asymmetry that the structure's symmetry forbids. Where it makes a site's atoms differ, the largest is given. An NQR line leaves out the hyperfine field of that order, which would split it."], "caution": "Some of these results are doubtful; see the notes after them.", "structure": {"cell": {"a": 3.673, "b": 13.829, "c": 8.764}, "sites": [["Sc", "2a", 0, 0, 0], ["Sc", "4d", 0, 0.1216, 0.4084], ["Sc", "4d", 0, 0.3157, 0.6187], ["Sc", "4d", 0, 0.3626, 0.2539], ["Cu", "4d", 0, 0.2361, 0.9231], ["Se", "2a", 0, 0, 0.6602], ["Se", "2b", 0, 0.5, 0.7543]], "relaxed_in": "r²SCAN", "starting_structure": "a guess, made by putting other elements into another crystal's structure, and relaxing or resizing it with learned potentials"}, "values": {"sites": {"Sc1": {"Vzz_1e21_V_per_m2": 3.37, "asymmetry": 0.47, "isotope": "45Sc", "quadrupole_coupling_size_MHz": 17.9, "highest_NQR_line_MHz": 3.75}, "Sc2": {"Vzz_1e21_V_per_m2": -2.17, "asymmetry": 0.12, "isotope": "45Sc", "quadrupole_coupling_size_MHz": 11.5, "highest_NQR_line_MHz": 2.47}, "Sc3": {"Vzz_1e21_V_per_m2": 2.79, "asymmetry": 0.09, "isotope": "45Sc", "quadrupole_coupling_size_MHz": 14.9, "highest_NQR_line_MHz": 3.18}, "Sc4": {"Vzz_1e21_V_per_m2": -0.66, "asymmetry": 0.34, "isotope": "45Sc", "quadrupole_coupling_size_MHz": 3.51, "highest_NQR_line_MHz": 0.744}, "Cu": {"Vzz_1e21_V_per_m2": 3.26, "asymmetry": 0.91, "Vzz_axis": "along a", "isotope": "63Cu", "quadrupole_coupling_size_MHz": 17.4, "highest_NQR_line_MHz": 9.82}, "Se1": {"Vzz_1e21_V_per_m2": -5.49, "asymmetry": 0.56}, "Se2": {"Vzz_1e21_V_per_m2": -1.2, "asymmetry": 0.6}}}, "ground_state": {"method": "r²SCAN", "program": "dft", "energy_above_hull_meV_per_atom": 7, "magnetic_order": "ferromagnetic", "kind_of_order_is_decided_in_this_method": false}, "notes_on_the_results": {"notes": ["By Löwdin's projections, Cu's d orbitals hold 9.63 electrons, and dxy + dx²−y² − (dxz + dyz)/2 − dz² is +0.01, with z along the axis of Vzz. These counts move charge from anions to cations, so they compare only between sites with like neighbours, and to about 0.03 electron. A positive imbalance makes Vzz more positive, but uneven p orbitals, which aren't counted, often outweigh it.", "At Sc1, Sc2, Sc3, Sc4, Se1 and Se2, a coarser mesh of k-points may change the gradient by up to a quarter, or by 0.04 × 10²¹ V/m² where it is small.", "Where the asymmetry is near 1, Vzz's sign and axis say little.", "The remaining notes are on the crystal's structure and ground state.", "The magnetic order is undecided, since the lowest states are too close to rank with confidence. DFT often gives a metal weak moments that the real one lacks, so this one's may not be real."]}, "run_times": {"this_property": ["r²SCAN single point with electric field gradients, 2 runs (11 atoms, spin-polarised): 80 s (432 k-points) and 1.7 min (864 k-points) on 16 vCPUs (AMD EPYC).", "r²SCAN single point (11 atoms, 540 k-points, spin-polarised): 1.8 min on 16 vCPUs (AMD EPYC).", "Together these used 76 vCPU-minutes."]}}